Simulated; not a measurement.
{"formula": "HfZrO4", "space_group": "Cmmm", "property": "a dopant's or impurity's charge states, levels and formation energy", "of": {"defect": "interstitial Al"}, "series": ["Guests between the atoms in HfZrO4 (Cmmm)", "Al between the atoms in different crystals"], "results": {"r²SCAN": {"method": {"name": "r²SCAN supercell at one k-point, searched from several starting structures in PBEsol, corrected for its size, and set against HSE06's band edges, with the energies of the states that are stable or nearly so from a larger supercell of 144 atoms", "program": "VASP 6.6.1 for the supercells and the alignment of the band edges, and our DFT code for the host's permittivities, gap in HSE06 and competing phases, with our own scripts for the search, the relaxations and the size correction", "known_error": "As it's run here, against 10 measured levels of interstitials (all in Si or Ge), this method was 0.08 eV off on average, or 7% of the gap (18% at worst), where guessing mid-gap is 27% off. Any that it didn't find in the gap (2) count as at its edge. That passed our mark. The tests of the method as it's run here weren't blind: the calculation, and our rules for which values count, were refined after results on those cases had been seen, though nothing was fitted to them. Formation energies were checked only for 8 interstitial 3d metals in Si, and were 0.43 eV (16%) from measured ones on average, and mostly too low.", "formation_energies": "They are VASP's, all lowered by 0.06 eV, which is our DFT code's difference from it on single points at a charge of +3, each with its own elements. That is because VASP's PAW files here are lighter."}, "values": {"host_band_gap_in_HSE06_eV": 5.3, "stable_charges": null, "transition_levels": [{"charges": "+3/+2", "rests_on": "the carrier's orbital in the distorted cell without it, which avoids self-interaction", "above_valence_band_eV": 4.45, "below_conduction_band_eV": 0.85, "kind": "electron localised at the defect"}, {"charges": "+2/+1", "above_valence_band_eV": null, "below_conduction_band_eV": null}], "formation_energy_with_fermi_level_at_valence_band_top_eV": {"+3": -10.19, "+2": -5.75, "+1": null}, "formation_energy_with_fermi_level_in_mid_gap_eV": -2.25, "growth_for_these_energies": {"favours_the_defect": "most", "chemical_potentials_from_elements_at_0_K_eV": {"Al": -0.49}, "in_equilibrium_with": ["the phases into which the crystal would decompose, in its place", "solid ZrAl₂ from the Materials Project", "solid Al₂O₃ from the Materials Project", "solid ZrO₂ from the Materials Project"]}, "unpaired_electrons": {"+3": 0, "+2": 1}, "capture_of_a_carrier": {"charge_before": 2, "captures": "hole", "zero_phonon_line_eV": 4.45, "relaxation_energy_eV": 1.01, "mean_phonon_energy_meV": 71, "huang_rhys_factor": 14.2, "classical_barrier_to_nonradiative_capture_eV": 2.9, "emission_peak_if_radiative_eV": 3.43, "emission_width_at_300_K_eV": 0.67}}, "bader_charges": {"method": "Bader's partition of r²SCAN's density in our DFT code, on VASP's structures and spins, in units of e. They are usually much smaller than formal charges.", "by_the_cell's_charge": {"+3": {"guest": 2.58, "nearest_neighbours": [{"element": "O", "count": 6, "mean_charge": -1.48, "in_the_perfect_crystal": -1.36}]}, "0": {"guest": 2.58, "nearest_neighbours": [{"element": "O", "count": 6, "mean_charge": -1.49, "in_the_perfect_crystal": -1.36}]}}}, "second_code": {"method": "Our DFT code repeated the stable states in r²SCAN as single points on VASP's structures and spins, with its own PAW files and its own energies of the elements. It then searched each for a lower electronic state, with the spin free and the atoms held. The structures, the band edges, any change in a larger supercell and any hydrogen-like estimate are taken from the first calculation, so those aren't checked. For a localised carrier only the closed shell at its structure was repeated, since its energy is taken from that.", "levels_above_valence_band": {"(+3/+2)": {"VASP_eV": 4.45, "dft_eV": 4.49, "difference_as_percent_of_the_gap": 0.9}}, "formation_energy_from_the_elements_in_mid_gap": {"VASP_eV": -2.67, "dft_eV": -2.73, "difference_as_percent": -2.2}, "search_by_charge": {"+3": "It found no state more than 0.05 eV lower.", "0": "It found no state more than 0.05 eV lower."}}}, "HSE06": {"method": {"name": "HSE06 supercell at one k-point, with the atoms relaxed from where r²SCAN left them after a search in PBEsol, and corrected for its size, with r²SCAN's changes of energy in a larger supercell of 144 atoms", "program": "Our DFT code, after the semilocal runs in VASP 6.6.1, with our own scripts for the search, the relaxations and the size correction", "known_error": "As it's run here, against 9 measured levels of interstitials (all in Si or Ge), this method was 0.13 eV off on average, or 12% of the gap (28% at worst), where guessing mid-gap is 26% off. Any that it didn't find in the gap (2) count as at its edge. That missed our pass mark, since it lacked over a fifth of the levels. It gave no value for 1 more. The tests of the method as it's run here weren't blind: the calculation, and our rules for which values count, were refined after results on those cases had been seen, though nothing was fitted to them."}, "values": {"host_band_gap_eV": 5.36, "stable_charges": null, "transition_levels": [{"charges": "+3/+2", "above_valence_band_eV": 4.91, "below_conduction_band_eV": 0.45}, {"charges": "+2/0", "above_valence_band_eV": null, "below_conduction_band_eV": null}], "capture_of_a_carrier": {"charge_before": 2, "captures": "hole", "zero_phonon_line_eV": 4.91, "relaxation_energy_eV": 0.96, "mean_phonon_energy_meV": 74, "huang_rhys_factor": 13.0, "classical_barrier_to_nonradiative_capture_eV": 4.06, "emission_peak_if_radiative_eV": 3.95, "emission_width_at_300_K_eV": 0.67}}}, "DD-RSH-CAM": {"method": {"name": "DD-RSH-CAM supercell at one k-point, with the atoms relaxed from where r²SCAN left them after a search in PBEsol, and corrected for its size, with r²SCAN's changes of energy in a larger supercell of 144 atoms", "program": "Our DFT code, after the semilocal runs in VASP 6.6.1, with our own scripts for the search, the relaxations and the size correction", "known_error": "As it's run here, against 9 measured levels of interstitials (all in Si or Ge), this method was 0.23 eV off on average, or 20% of the gap (54% at worst), and mostly too high, where guessing mid-gap is 26% off. Any that it didn't find in the gap (2) count as at its edge. That missed our pass mark, since it lacked over a fifth of the levels. It gave no value for 1 more. The tests of the method as it's run here weren't blind: the calculation, and our rules for which values count, were refined after results on those cases had been seen, though nothing was fitted to them."}, "values": {"host_band_gap_eV": 6.52, "stable_charges": null, "transition_levels": [{"charges": "+3/+2", "above_valence_band_eV": 5.59, "below_conduction_band_eV": 0.93}, {"charges": "+2/0", "above_valence_band_eV": null, "below_conduction_band_eV": null}], "capture_of_a_carrier": {"charge_before": 2, "captures": "hole", "zero_phonon_line_eV": 5.59, "relaxation_energy_eV": 1.03, "mean_phonon_energy_meV": 75, "huang_rhys_factor": 13.6, "classical_barrier_to_nonradiative_capture_eV": 5.06, "emission_peak_if_radiative_eV": 4.56, "emission_width_at_300_K_eV": 0.69}}}}, "agreement": "This defect has no settled list of stable charges in r²SCAN, HSE06 or DD-RSH-CAM, so the functionals aren't compared on those, or on whether it has donor or acceptor levels. The one level that can be compared is (+3/+2): r²SCAN, HSE06 and DD-RSH-CAM put it 84%, 92% and 86% of the way up their gaps, and differ by 8% of the gap. Levels that aren't settled in r²SCAN, HSE06 and DD-RSH-CAM are left out of this comparison, and may differ more. These results aren't independent: the hybrids start from r²SCAN's structures and spins, or from each other's, and try no other charge, and r²SCAN takes HSE06's band edges.", "formation_energy_from_the_elements_in_mid_gap": {"about": "The guest comes from its element at 0 K, and any atom that it replaces returns to its own, so no compound limits their chemical potentials. The Fermi level is in the middle of HSE06's gap, and each method has its own lowest charge there. The elements have r²SCAN's structures and magnetic orders in each method, but for weak moments and moves worth under 0.05 eV, and any change that r²SCAN found in a larger supercell is added in each. Unless it's noted otherwise, the r²SCAN and rev-vdW-DF2 values are VASP's, shifted by our DFT code's difference from it on single points in r²SCAN. The HSE06 value comes from the same code and supercells as its levels, with no dispersion forces. The rev-vdW-DF2 value comes from single points in VASP on r²SCAN's structures and spins, at each charge within 0.5 eV of the lowest in r²SCAN. HSE06's and rev-vdW-DF2's formation energies haven't been checked against measurements.", "r²SCAN": {"program": "VASP, shifted towards our DFT code", "charge": 3, "energy_eV": -2.73}, "HSE06": {"program": "our DFT code", "charge": 3, "energy_eV": -2.75, "by_charge_with_fermi_level_at_valence_band_top_eV": {"+3": -10.79, "+2": -5.88}}, "rev-vdW-DF2": {"program": "VASP, shifted towards our DFT code", "charge": 3, "energy_eV": -2.4}, "agreement": {"on_the_sign": "they agree", "spread_eV": 0.35, "spread_as_percent_of_the_mean_size": 13}}, "explaining_quantities": {"about": "These are for the first supercell, and the charges that came out stable, except those whose energy is only an estimate. Each functional relaxes from the last one's structure, and stops once it's predicted to gain under 8 meV more (16 in r²SCAN, after its first step), so distances may be a few hundredths of an Å off its own minimum, or still the last one's. One k-point can split bonds that should be equal, by as much as 6% for a soft centre in a narrow gap, and so a splitting of that size doesn't show a real distortion. A guest's move off its site may be false too. Orbitals are Kohn–Sham ones at the supercell's one k-point, which misses the band edges, and count from that functional's own valence-band top with no correction for the cell's charge, so they aren't transition levels. The nearest atoms needn't all be bonded.", "host_band_edges_on_r²SCAN's_structure_with_the_mean_potentials_aligned": {"r²SCAN": {"valence_band_top_eV": 0.0, "conduction_band_bottom_eV": 4.17}, "HSE06": {"valence_band_top_eV": -0.7, "conduction_band_bottom_eV": 4.59}}, "host_static_permittivity_in_r²SCAN_principal_values": [27.3, 30.3, 32.2], "r²SCAN": {"moments_and_shares": "within VASP's atomic spheres", "by_charge": {"+3": {"is_settled": false, "no_atom_moved_in_this_functional": true, "nearest_atoms_Å": {"O": [1.81, 1.81, 2.01, 2.01, 2.02, 2.02]}, "largest_move_of_a_host_atom_Å": 0.38, "the_cell's_moment_μB": 0, "highest_filled_orbital": {"eV": -0.24, "percent_on_the_guest": 0}, "lowest_empty_orbital": {"eV": 4.24, "percent_on_the_guest": 0}}, "+2": {"is_settled": false, "nearest_atoms_Å": {"O": [1.8, 1.8, 1.96, 1.98, 1.98, 2.04]}, "largest_move_of_a_host_atom_Å": 0.47, "percent_of_the_trapped_carrier_on_the_guest": 0}, "0": {"is_settled": false, "nearest_atoms_Å": {"O": [1.79, 1.82, 1.98, 2.0, 2.05, 2.06]}, "largest_move_of_a_host_atom_Å": 1.04, "the_cell's_moment_μB": 1, "moment_on_the_guest_μB": 0.0, "highest_filled_orbital": {"eV": 2.99, "percent_on_the_guest": 0}, "lowest_empty_orbital": {"eV": 4.05, "percent_on_the_guest": 0}}}}, "HSE06": {"moments_and_shares": "Hirshfeld's and Voronoi's, in our DFT code", "by_charge": {"+3": {"is_settled": false, "nearest_atoms_Å": {"O": [1.8, 1.8, 2.01, 2.01, 2.01, 2.02]}, "largest_move_of_a_host_atom_Å": 0.38, "the_cell's_moment_μB": 0, "highest_filled_orbital": {"eV": -0.25, "percent_on_the_guest": 0}, "lowest_empty_orbital": {"eV": 5.45, "percent_on_the_guest": 1}}, "+2": {"is_settled": false, "nearest_atoms_Å": {"O": [1.8, 1.8, 1.97, 1.97, 1.98, 2.05]}, "largest_move_of_a_host_atom_Å": 0.46, "the_cell's_moment_μB": 1, "moment_on_the_guest_μB": 0.0, "highest_filled_orbital": {"eV": 4.36, "percent_on_the_guest": 0}, "lowest_empty_orbital": {"eV": 5.44, "percent_on_the_guest": 1}}, "0": {"is_settled": false, "nearest_atoms_Å": {"O": [1.78, 1.81, 1.99, 2.0, 2.06, 2.06]}, "largest_move_of_a_host_atom_Å": 1.05, "the_cell's_moment_μB": 1, "moment_on_the_guest_μB": 0.0, "highest_filled_orbital": {"eV": 3.67, "percent_on_the_guest": 0}, "lowest_empty_orbital": {"eV": 5.27, "percent_on_the_guest": 0}}}}, "DD-RSH-CAM": {"moments_and_shares": "Hirshfeld's and Voronoi's, in our DFT code", "by_charge": {"+3": {"is_settled": false, "nearest_atoms_Å": {"O": [1.78, 1.78, 2.0, 2.0, 2.01, 2.01]}, "largest_move_of_a_host_atom_Å": 0.39, "the_cell's_moment_μB": 0, "highest_filled_orbital": {"eV": -0.26, "percent_on_the_guest": 0}, "lowest_empty_orbital": {"eV": 6.58, "percent_on_the_guest": 1}}, "+2": {"is_settled": false, "nearest_atoms_Å": {"O": [1.78, 1.78, 1.96, 1.96, 1.98, 2.05]}, "largest_move_of_a_host_atom_Å": 0.47, "the_cell's_moment_μB": 1, "moment_on_the_guest_μB": 0.0, "highest_filled_orbital": {"eV": 4.61, "percent_on_the_guest": 0}, "lowest_empty_orbital": {"eV": 6.6, "percent_on_the_guest": 1}}, "0": {"is_settled": false, "nearest_atoms_Å": {"O": [1.77, 1.8, 1.98, 2.0, 2.06, 2.06]}, "largest_move_of_a_host_atom_Å": 1.04, "the_cell's_moment_μB": 1, "moment_on_the_guest_μB": 0.0, "highest_filled_orbital": {"eV": 4.11, "percent_on_the_guest": 0}, "lowest_empty_orbital": {"eV": 6.43, "percent_on_the_guest": 0}}}}}, "structure": {"host": {"relaxed_in": "r²SCAN", "relaxed_by": "our DFT code", "cell": {"a": 6.855, "b": 6.871, "c": 3.238}, "sites": [["Hf", "2a", 0, 0, 0], ["Zr", "2c", 0.5, 0, 0.5], ["O", "4g", 0.3043, 0, 0], ["O", "4j", 0, 0.1935, 0.5]], "starting_structure": "a calculated one from the Materials Project"}, "defect_in_r²SCAN": {"supercell_vectors_Å": [[6.855, -6.871, 0.0], [-6.855, -6.871, 0.0], [0.0, 0.0, -9.715]], "the_16_nearest_atoms_from_the_guest_by_charge_Å": {"+3, not settled": [["O", -1.76, -0.4, 0.0], ["O", 1.77, 0.39, 0.0], ["O", -0.36, 1.43, -1.37], ["O", -0.36, 1.42, 1.37], ["O", 0.36, -1.43, -1.37], ["O", 0.36, -1.44, 1.38], ["Zr", -2.05, 1.88, 0.0], ["Zr", 2.05, -1.88, 0.0], ["Hf", 1.78, 1.82, -1.65], ["Hf", 1.78, 1.81, 1.66], ["Hf", -1.77, -1.82, -1.65], ["Hf", -1.77, -1.82, 1.65], ["O", 1.73, 3.06, 0.0], ["O", -1.73, -3.07, 0.0], ["O", -1.71, -0.44, -3.23], ["O", 1.71, 0.43, -3.23]], "+2, not settled": [["O", -1.76, -0.4, -0.04], ["O", 1.76, 0.38, -0.03], ["O", -0.33, 1.39, -1.35], ["O", -0.35, 1.4, 1.35], ["O", 0.34, -1.42, 1.33], ["O", 0.35, -1.42, -1.42], ["Zr", -2.01, 1.9, -0.12], ["Zr", 2.03, -1.88, -0.06], ["Hf", 1.74, 1.82, 1.61], ["Hf", -1.8, -1.81, 1.6], ["Hf", 1.74, 1.8, -1.71], ["Hf", -1.79, -1.79, -1.7], ["O", 1.7, 3.07, -0.06], ["O", -1.76, -3.05, -0.05], ["O", 1.73, 0.43, 3.18], ["O", -1.77, -0.44, 3.18]], "0, not settled": [["O", 1.75, -0.35, 0.01], ["O", -1.77, 0.42, 0.01], ["O", -0.35, -1.37, -1.39], ["O", -0.36, -1.37, 1.41], ["O", 0.31, 1.47, 1.39], ["O", 0.32, 1.49, -1.38], ["Zr", -2.22, -1.88, 0.01], ["Zr", 1.87, 2.31, 0.07], ["Hf", 1.88, -1.73, -1.6], ["Hf", 1.88, -1.73, 1.64], ["Hf", -1.78, 1.84, -1.64], ["Hf", -1.8, 1.83, 1.67], ["O", 1.74, -3.02, 0.02], ["O", -1.79, 3.08, 0.02], ["O", 1.8, -0.36, -3.21], ["O", -1.69, 0.52, -3.24]]}}}, "notes": {"on all the methods": ["Charges from +3 to −1 were calculated, in a supercell of 72 atoms whose images lie 9.7 Å apart. There, at one mean-value k-point, away from Γ, VASP relaxed 64 defect structures with PBEsol, and then, with r²SCAN, the best at each charge that the defect held. A relaxation stops, often at its first step in the second functional, once it is predicted to gain under 4 meV more in the first or 8 meV in the second (16 after its first step), and that gain is counted. One that runs out of steps may have up to 50 meV left. The size correction (after Kumagai and Oba) uses a static permittivity of 27 to 32 by axis. Of the structures in PBEsol, 36 began from random places, at charges of +3, +1 and 0, and six of these came to no usable end. Where PBEsol left other forms near the best there, the lowest few were relaxed in r²SCAN too. Last, two in PBEsol began from the best structure of a nearby charge. That stage found no clearly lower state that is counted.", "Only its likeliest places and some random ones were calculated, so a lower one may have been missed.", "A guest that takes a host atom's site, and leaves that atom between the others, can count as this defect too, but the search often misses such forms. The values aren't compared with those of the two as separate defects, which may cost less.", "At a charge of 0 the larger supercell changed the energy by far more than is usual, so the two cells may have relaxed to different structures, and the energies and levels there are less sure.", "Only the nearest neighbours are listed, so longer bonds may be left out.", "Every value leaves out spin–orbit coupling, which in r²SCAN hardly changes the host's gap.", "The host was relaxed with its symmetry kept. On a coarser k-mesh that both codes took, VASP's gap with the supercell's PAW files differs from our DFT code's in HSE06 by −0.014 eV (−0.3%), and in DD-RSH-CAM by −0.007 eV (−0.1%).", "DD-RSH-CAM's share of exact exchange comes from the electronic permittivity in r²SCAN, and wasn't made self-consistent. Fitted to the screening in the random-phase approximation on r²SCAN's bands, its inverse range is 1.44 Å⁻¹.", "The search can still miss a lower structure. In 91 settled defects of a random sample, twelve further random starting structures at each charge that they held lowered the least energy at some Fermi level by over 0.1 eV in 11, in r²SCAN's first supercell. The median of those falls was 0.4 eV (17% of the gap), and the largest 1.9 eV. Counting unstable charges too, 27 of 424 states fell by over 0.1 eV. This record's values include no such further random structures.", "To scale any error here, 0.1 eV is 1.9% of this crystal's gap in HSE06. The tests and other runs of ours that the methods' notes cite mostly used earlier builds of the programs."], "on r²SCAN": ["Aligned by the mean electrostatic potential, HSE06's valence-band top lies 0.70 eV below r²SCAN's, and its conduction-band bottom 0.42 eV above r²SCAN's, whose gap is 4.17 eV with the supercell's settings. Unless it is said below, a deep level stays put while those edges move, so its depth changes by that edge's shift.", "With r²SCAN, VASP also relaxed the states that are stable or nearly so in a larger supercell, of 144 atoms whose images lie 13.7 Å apart, and corrected them likewise. That changed their energies by −0.01 eV at +3, +0.06 eV at +2 with the electron trapped, +0.05 eV at +2 with the electron trapped in another way and +0.71 eV at 0. One more state was run in that cell, but at a charge of +1, a carrier that was held in the first cell didn't stay localised there by our test, which can be too strict, so its energy is less sure. The results include those changes, while the structures and the relaxation that follows a capture are the first cell's. Any other charge takes the change of the nearest one that was repeated without a trapped carrier. Counting from the valence-band top, the first cell alone gave (+3/+2) at 4.39 eV; (+2/0) unsettled at 4.75 eV.", "At the level (+3/+2) the electron is localised on a single Zr (one with 6 O neighbours). Its energy is taken from the orbital that it fills, in the distorted cell with that orbital empty, since r²SCAN would spread it out, and moves with the conduction-band bottom from r²SCAN to HSE06. The level (+2/+1) isn't given: a further electron may well be held like the one before it, but this method can't show how deeply.", "At a charge of +3, it has 6 O at 1.81 to 2.02 Å. At a charge of 0, with one unpaired electron and 65% of the atoms' spin on one Zr and one Hf, it has 6 O at 1.79 to 2.06 Å, and one O atom has moved 1.0 Å off its site. At a charge of +2 the defect has the localised electron. 65% of its orbital is on one Zr, with 10% on another Zr nearby. The first Zr's 6 bonds to O, of 2.08 to 2.29 Å, lengthen by between 0.01 and 0.13 Å.", "These energies put the crystal 53 meV per atom above its competing phases of other formulas, so it is taken as level with them, which narrows the chemical potentials' range or fixes them. From its element at 0 K, whatever else that would form, it costs 0.49 eV less.", "At a charge of +2 the defect can capture a hole from the valence-band top, which frees 4.45 eV. The atoms then move, by 2.0 amu^½ Å in mass-weighted distance, and give 1.01 eV to phonons, so the emission peaks at 3.43 eV. Of that relaxation, 0.32 eV is the correction for the cell's size, mostly for the ions' polarisation beyond it. The motion and its forces are only those within the cell. By the forces that set off that motion, the phonons' mean energy is 71 meV, and so the Huang–Rhys factor is 14. That makes the band 0.63 eV wide at half its height in the cold, and 0.67 eV at 300 K. The two states' parabolas cross 2.9 eV up, which is the classical barrier to capture without light. Any error in HSE06's gap passes into these energies. Stiff modes rule the phonons' mean energy, so the Huang–Rhys factor is a lower bound. The hole is taken from its band's edge, though by this method it first traps itself in this crystal, by 0.34 eV, which would lower the zero-phonon line by as much. In our tests of an earlier version of this method in GaN, emission peaks were 0.15 to 0.9 eV too low, or 4 to 26% of its gap.", "These further numbers aren't settled. By r²SCAN's own states, at +3, +2, +1, 0 and −1, without the trapped one, (+3/0) lies 0.43 eV below the conduction-band bottom, and the metastable (+2/+1) lies 0.20 eV below the conduction-band bottom. A carrier in a wide orbital is counted from its band edge there, and moves with it from r²SCAN to HSE06. The energy of so spread an electron depends on the cell. At its one k-point, the perfect crystal's lowest empty level lies 0.25 eV above the conduction-band bottom.", "By this method an electron also traps itself in the perfect crystal, by 0.37 eV, so no more than the rest of its depth binds it to the defect. Whether a charge more negative than +1 is stable isn't known, since that turns on an energy that this method can't give.", "These numbers aren't settled, and are only for information. The charges that came out stable are +3, +2 and 0. With the Fermi level at the valence-band top, the formation energy came out at −0.50 eV or less at a charge of +1, 4.42 eV at 0 and 10.87 eV at −1. A bound isn't a run's energy, but that of the next charge with a weakly bound carrier added. Counted from the valence-band top, the runs put the level (+2/0) at 5.08 eV.", "O₂ is taken as no richer than at 1000 K and 1 bar, and all else is at 0 K. With the Fermi level less than 3.40 eV above the valence-band top its energy is below zero, so it would form until it had pushed the Fermi level back. No growth is in equilibrium with so unstable a crystal. ", "HSE06 often makes so wide a gap too narrow, by a few tenths of an eV or, in the widest, by over 2 eV, so levels may lie further from one edge or both than is given, and one just inside the true gap may be missed. The edges' error also passes into the formation energies of charged states, and of those with a shallow or localised carrier.", "The chemical potentials rest on energies at 0 K in r²SCAN, by our DFT code, of the elements, the host and any competing phases, each relaxed within its symmetry and searched for lower magnetic states in small cells. Those phases were picked from lists of known and predicted crystals by earlier calculations and learned potentials' estimates, so one may have been missed. Unmeasured cells that seem to be only the host with a little of the guest weren't counted.", "Between the charges +3 and 0 this Al's Bader charge changes by only 0.01 e, so the carriers that make that difference probably lie mostly on the host's atoms."], "on HSE06": ["Our DFT code then relaxed the perfect cell and six of the defect's structures in HSE06, on the same lattice. The perfect cell's atoms moved by up to 0.01 Å, which gained 0.09 eV, and the defect's structures were given the same moves beforehand. The valence-band top and the gap of 5.36 eV are HSE06's by our DFT code for the crystal's own cell, whose atoms were relaxed likewise, but on a k-mesh and with its symmetry kept. That widened the gap by 0.06 eV.", "At each structure's end our DFT code searched for a lower electronic state, with the net spin free. The atoms were held in that search, so it can miss a state that is lower only once they have moved. For the states that count it found none more than 0.03 eV lower.", "With r²SCAN, VASP also relaxed the states that are stable or nearly so in a larger supercell, of 144 atoms whose images lie 13.7 Å apart, and corrected them likewise. That changed their energies by −0.01 eV at +3, +0.05 eV at +2 and +0.71 eV at 0. One more state was run in that cell, but at a charge of +1, a carrier that was held in the first cell didn't stay localised there by our test, which can be too strict, so its energy is less sure. HSE06 wasn't run in that cell, and its energies at those charges are given the same changes. Any other charge takes the change of the nearest one that was repeated without a trapped carrier. Where its own electron is spread and not trapped, that state takes the change of the one without it.", "As the Fermi level rises through the gap, the defect's charge seems to go from +3 to +2, then 0. (+3/+2) lies 4.91 eV above the valence-band top and 0.45 eV below the conduction-band bottom. (+2/0) isn't settled: at a charge of +1, a further electron may well be held like the one before it, but this method can't show by how much. Whatever that state's energy, the charges +2 and 0 cross 5.10 eV above the valence-band top and 0.26 eV below the conduction-band bottom. The charge of 0 may not be stable at all, since the state at a charge of +1 may lie lower. No negative state was found to be stable in the gap.", "Counting from the valence-band top, the study from r²SCAN's energies, in HSE06's gap of 5.30 eV on r²SCAN's structure, has (+3/+2) at 4.45 eV; (+2/0) unsettled at 5.08 eV. That study's energy at a charge of +2 isn't plain r²SCAN's, whose self-interaction tends to spread a carrier. The trapped electron's energy is taken from its orbital, as calculated in the same structure without that carrier. Not all of that study's levels are settled.", "At a charge of +3, it has 6 O at 1.80 to 2.02 Å. At a charge of +2, with one unpaired electron and 56% of the atoms' spin on one Zr, it has 6 O at 1.80 to 2.05 Å. At a charge of 0, with one unpaired electron and 61% of the atoms' spin on one Zr and one Hf, it has 6 O at 1.78 to 2.06 Å, and one O atom has moved 1.0 Å off its site.", "The defect's own relaxation in HSE06 gained 0.02 eV at +3, 0.02 eV at +2, 0.01 eV at +1, 0.02 eV at 0 and 0.03 eV at −1. With self-interaction taken out, the study in r²SCAN traps an electron 0.85 eV from the conduction-band bottom, at a charge of +2. Methods can differ by half an eV or more on such a carrier, even on one structure.", "At a charge of +2 the defect can capture a hole from the valence-band top, which frees 4.91 eV. The atoms then move, by 1.8 amu^½ Å in mass-weighted distance, and give 0.96 eV to phonons, so the emission peaks at 3.95 eV. Of that relaxation, 0.35 eV is the correction for the cell's size, mostly for the ions' polarisation beyond it. The motion and its forces are only those within the cell. By the forces that set off that motion, the phonons' mean energy is 74 meV, and so the Huang–Rhys factor is 13. That makes the band 0.63 eV wide at half its height in the cold, and 0.67 eV at 300 K. The two states' parabolas cross 4.1 eV up, which is the classical barrier to capture without light. Any error in HSE06's gap passes into these energies. Stiff modes rule the phonons' mean energy, so the Huang–Rhys factor is a lower bound. This hybrid's light, as it's calculated here, wasn't checked against measurement.", "These further numbers aren't settled. By HSE06's own states, at +3, +2, +1, 0 and −1, (+2/+1) lies 0.30 eV inside the conduction band.", "HSE06 often makes so wide a gap too narrow, by a few tenths of an eV or, in the widest, by over 2 eV, so levels may lie further from one edge or both than is given, and one just inside the true gap may be missed."], "on DD-RSH-CAM": ["Our DFT code then relaxed the perfect cell and six of the defect's structures in DD-RSH-CAM, on the same lattice. The perfect cell's atoms moved by up to 0.02 Å, which gained 0.13 eV, and the defect's structures were given the same moves beforehand. The valence-band top and the gap of 6.52 eV are DD-RSH-CAM's by our DFT code for the crystal's own cell, whose atoms were relaxed likewise, but on a k-mesh and with its symmetry kept. That widened the gap by 0.09 eV. DD-RSH-CAM's share of exact exchange falls from 100% at short range to 22% at long range, which is the inverse of the crystal's electronic permittivity, and is half way between at 0.3 Å. Where a band edge is made of d levels whose shell isn't full, DD-RSH-CAM's gap can be far too wide: by 1 to 3 eV in the monoxides from MnO to NiO (Liu et al., 2020, J. Phys.: Condens. Matter 32, 015502). In our tests it is 0.7 eV too wide in TiO₂, whose shell is empty, and in LiCoO₂, whose cobalt has no moment, it is 6.5 eV where HSE06 gives 4.2.", "At each structure's end our DFT code searched for a lower electronic state, with the net spin free. The atoms were held in that search, so it can miss a state that is lower only once they have moved. For the states that count it found none more than 0.03 eV lower.", "With r²SCAN, VASP also relaxed the states that are stable or nearly so in a larger supercell, of 144 atoms whose images lie 13.7 Å apart, and corrected them likewise. That changed their energies by −0.01 eV at +3, +0.05 eV at +2 and +0.71 eV at 0. One more state was run in that cell, but at a charge of +1, a carrier that was held in the first cell didn't stay localised there by our test, which can be too strict, so its energy is less sure. DD-RSH-CAM wasn't run in that cell, and its energies at those charges are given the same changes. Any other charge takes the change of the nearest one that was repeated without a trapped carrier. Where its own electron is spread and not trapped, that state takes the change of the one without it.", "As the Fermi level rises through the gap, the defect's charge seems to go from +3 to +2, then 0. (+3/+2) lies 5.59 eV above the valence-band top and 0.93 eV below the conduction-band bottom. (+2/0) isn't settled: at a charge of +1, a further electron may well be held like the one before it, but this method can't show by how much. Whatever that state's energy, the charges +2 and 0 cross 6.01 eV above the valence-band top and 0.51 eV below the conduction-band bottom. The charge of 0 may not be stable at all, since the state at a charge of +1 may lie lower. No negative state was found to be stable in the gap.", "Counting from the valence-band top, the study from r²SCAN's energies, in HSE06's gap of 5.3 eV, has (+3/+2) at 4.45 eV; (+2/0) unsettled at 5.08 eV. That puts (+3/+2) 0.85 eV below HSE06's conduction-band bottom. That study's energy at a charge of +2 isn't plain r²SCAN's, whose self-interaction tends to spread a carrier. The trapped electron's energy is taken from its orbital, as calculated in the same structure without that carrier. Not all of that study's levels are settled.", "At a charge of +3, it has 6 O at 1.78 to 2.01 Å. At a charge of +2, with one unpaired electron and 63% of the atoms' spin on one Zr, it has 6 O at 1.78 to 2.05 Å. At a charge of 0, with one unpaired electron and 62% of the atoms' spin on one Zr and one Hf, it has 6 O at 1.77 to 2.06 Å, and one O atom has moved 1.0 Å off its site.", "At a charge of −1 it can rearrange, but the best such structure that was found misses being stable by 0.66 eV where it comes nearest: it has 4 O at 1.71 to 1.78 Å.", "The defect's own relaxation in DD-RSH-CAM gained 0.06 eV at +3, 0.06 eV at +2, 0.05 eV at +1, 0.06 eV at 0 and 0.09 eV at −1. With self-interaction taken out, the study in r²SCAN traps an electron 0.85 eV from the conduction-band bottom, at a charge of +2. Methods can differ by half an eV or more on such a carrier, even on one structure.", "At a charge of +2 the defect can capture a hole from the valence-band top, which frees 5.59 eV. The atoms then move, by 1.7 amu^½ Å in mass-weighted distance, and give 1.03 eV to phonons, so the emission peaks at 4.56 eV. Of that relaxation, 0.28 eV is the correction for the cell's size, mostly for the ions' polarisation beyond it. The motion and its forces are only those within the cell. By the forces that set off that motion, the phonons' mean energy is 75 meV, and so the Huang–Rhys factor is 14. That makes the band 0.66 eV wide at half its height in the cold, and 0.69 eV at 300 K. The two states' parabolas cross 5.1 eV up, which is the classical barrier to capture without light. Any error in DD-RSH-CAM's gap passes into these energies. Stiff modes rule the phonons' mean energy, so the Huang–Rhys factor is a lower bound. This hybrid's light, as it's calculated here, wasn't checked against measurement.", "These further numbers aren't settled. By DD-RSH-CAM's own states, at +3, +2, +1, 0 and −1, (+2/+1) lies 0.15 eV inside the conduction band."]}, "run_times": ["HSE06 single point, with a search for lower states, in our DFT code (72 atoms): 20 s on one H200.", "HSE06 relaxation, with a search for lower states, in our DFT code (72 atoms): 18 s on one H200.", "HSE06 band edges of the host in our DFT code (6 atoms): 9 s on 16 vCPUs (AMD EPYC).", "HSE06 relaxation of the host's own cell in our DFT code (6 atoms): 38 s on 8 vCPUs (Intel Xeon).", "HSE06 band edges of the host in our DFT code (6 atoms): 15 s on 8 vCPUs (AMD EPYC).", "HSE06 relaxation, with a search for lower states, in our DFT code, 6 runs (73 atoms): 561 to 4,952 s each on 8 vCPUs (AMD EPYC, Intel Xeon).", "DD-RSH-CAM single point, with a search for lower states, in our DFT code (72 atoms): 28 s on one H200.", "DD-RSH-CAM relaxation, with a search for lower states, in our DFT code (72 atoms): 21 s on one H200.", "DD-RSH-CAM band edges of the host in our DFT code (6 atoms): 15 s on 16 vCPUs (AMD EPYC).", "DD-RSH-CAM relaxation of the host's own cell in our DFT code (6 atoms): 37 s on 8 vCPUs (AMD EPYC).", "DD-RSH-CAM band edges of the host in our DFT code (6 atoms): 45 s on 8 vCPUs (Intel Xeon).", "DD-RSH-CAM relaxation, with a search for lower states, in our DFT code, 6 runs (73 atoms): 1,141 to 8,492 s each on 8 vCPUs (AMD EPYC, Intel Xeon).", "HSE06 single point, with a search for lower states, in our DFT code (73 atoms): 163 s on 8 vCPUs (AMD EPYC).", "DD-RSH-CAM single point, with a search for lower states, in our DFT code (73 atoms): 726 s on 8 vCPUs (Intel Xeon).", "HSE06 single point of a reference in our DFT code (1 atoms): 11 s on 8 vCPUs (AMD EPYC).", "r²SCAN single point, with a search for lower states, in our DFT code, 4 runs (72 to 73 atoms): 49 to 110 s each on 8 vCPUs (AMD EPYC, Intel Xeon).", "r²SCAN single point of a reference in our DFT code (1 atoms): 3 s on 8 vCPUs (AMD EPYC)."]}